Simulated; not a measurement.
{"formula": "Fe5B3", "space_group": "I4/mcm", "property": "surface energy and work function", "of": {"face": "(1 0 1)", "termination": "half a plane of B, with Fe at 0.32 Å, B at 0.62 Å and Fe at 1.07 Å beneath it as cut"}, "method": {"name": "r²SCAN on a slab", "program": "dft", "known_error": "In our r²SCAN tests on four faces of Fe and Ni, work functions were 0.25 to 1.0 eV too low, and Fe's mean surface energy matched measurement; other magnets' are untested."}, "notes": ["The slab was started in the crystal's magnetic order, and no other was tried at the face.", "The surface stress is rough: in our test on one face of a metal, it went from 0.8 to 1.9 N/m with the mesh and the thickness.", "The moments are sizes, for each element's outermost atoms, however deep those lie. Each is within a sphere whose radius is about 0.4 of its atom's shortest bond, so a change in that bond at the face changes the value by that alone.", "The cut leaves half of one plane on each side, and a face that ends in a whole plane can have very different values.", "The cut breaks 46.1 Fe–Fe (2.47 to 2.91 Å) and 42.9 Fe–B (2.15 to 2.48 Å) bonds per nm², for the two new faces together.", "The slab is bare and stoichiometric. A learned potential (PET-OMat) chose its cut and starting positions, from which r²SCAN relaxed it. A reconstruction may have been missed, and no other thickness was tried.", "The remaining notes are on the crystal's structure and ground state.", "r²SCAN puts the magnetic metals Cr, Fe and Co too low in energy beside many of their compounds, so one that has been made can seem unstable, most of all where that element is among its competing phases.", "r²SCAN can give a metal moments that are too large, or that the real one lacks, and can choose the wrong order."], "values": {"surface_energy_J_per_m2": 2.8, "work_function_eV": 4.59, "tensile_surface_stress_averaged_over_directions_N_per_m": 2.7, "outer_atoms_move_out_from_slab_middle_A": {"B": -0.38}, "moment_within_spheres_of_topmost_atoms_μB": {"Fe": 2.78}, "their_moment_within_spheres_in_the_crystal_μB": {"Fe": 2.4}}, "structure": {"cell": {"a": 5.377, "c": 9.922}, "sites": [["Fe", "4c", 0, 0, 0], ["Fe", "16l", 0.1705, 0.6705, 0.1466], ["B", "4a", 0, 0, 0.25], ["B", "8h", 0.3819, 0.8819, 0]], "relaxed_in": "r²SCAN", "starting_structure": "a calculated one, made by putting other elements into a structure from the Materials Project or the Crystallography Open Database and relaxing it with the learned potential PET-OMat", "slab": {"atoms": 96, "thickness_A": 14.2, "surface_cell": {"a": 5.38, "b": 11.28, "gamma": 90.0}}}, "ground_state": {"method": "r²SCAN", "program": "dft", "energy_above_hull_meV_per_atom": 12, "magnetic_order": "ferromagnetic"}, "notes_on_the_results": {"notes": ["Another cut of this face gives 2.8 J/m², as the mean of its two sides."]}, "run_times": {"this_property": ["The learned potential PET-OMat, first guess at the structure, which DFT may not use (16 atoms): 10 s on 4 vCPUs (AMD EPYC).", "The learned potential PET-OMat, screening and relaxations of candidate slabs, 5 runs: from 40 s (at most 96 atoms, 1 face) to 3.1 min (at most 96 atoms, 12 faces) on 16 vCPUs (AMD EPYC), summing to 6.7 min.", "r²SCAN relaxation in a fixed cell (48 atoms, 49 k-points, spin-polarised, cell with vacuum, 5 steps): 6 s on one H100 GPU.", "r²SCAN relaxation in a fixed cell, 3 runs (spin-polarised, cell with vacuum): from 60 s (48 atoms, 36 k-points, 5 steps) to 10 min (96 atoms, 28 k-points, 7 steps) on 16 vCPUs (AMD EPYC), summing to 15 min.", "r²SCAN single point (48 atoms, 121 k-points, spin-polarised, cell with vacuum): 4.8 min on 4 vCPUs (Intel Xeon 6975P-C).", "r²SCAN single point, 4 runs (spin-polarised): from 66 s (16 atoms, 1,694 k-points) to 4.4 min (96 atoms, 64 k-points, cell with vacuum) on 16 vCPUs, summing to 11 min.", "r²SCAN single point, 3 runs (spin-polarised): from 4 s (16 atoms, 1,458 k-points) to 13 s (96 atoms, 55 k-points, cell with vacuum) on one H100 GPU, summing to 24 s.", "r²SCAN relaxation in a fixed cell, 2 runs (spin-polarised, cell with vacuum): 3.4 min (48 atoms, 42 k-points, 6 steps) and 6.0 min (96 atoms, 18 k-points, 5 steps) on 16 vCPUs (Intel Xeon).", "r²SCAN single point, 4 runs (spin-polarised): from 2.2 min (16 atoms, 1,386 k-points) to 8.2 min (96 atoms, 45 k-points, cell with vacuum) on 16 vCPUs (Intel Xeon), summing to 22 min.", "Together these used 17 vCPU-hours and 30 s of an H100.", "These runs were for 6 cuts of its faces together."]}}